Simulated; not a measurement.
{"formula": "Zr5Pd9P7", "space_group": "Amm2", "property": "optical response and colour of a metal", "method": {"name": "r²SCAN", "program": "dft", "known_error": "In our tests on 21 metals, its reflectance near 633 nm missed the measured one by 4 percentage points in the median, but by 19 to 28 in copper, TiN and AuAl₂, and in an earlier test by 38 in VN."}, "notes": ["The spectrum is that of independent particles, without local fields or spin–orbit coupling. The free electrons' damping isn't calculated, but taken as 0.1 eV. The transitions between bands are smeared by 0.1 eV, and their lifetimes, which would smooth peaks and dips, are left out.", "A reflectance is a flat surface's at normal incidence, and the colour is that of its mirror reflection in daylight. They and ε are means over polarisations. The film is free-standing and has that mean ε, and the sunlight is AM1.5G. The sphere is far smaller than the wavelength, and a value for a range is a mean over photon energy.", "The lowest plasmon is taken as the first energy at which ε₁ rises through zero with an ε₂ under 2, or under 5 if that zero is sharp. The strongest peak of energy loss can lie far higher. Over 8 eV ε₁ often grazes zero, so the plasmon can be many eV wide, and another zero could have counted. Its energy hasn't been tested against measurement."], "values": {"unscreened_plasma_energy_of_free_electrons_eV": 1.44, "least_unscreened_plasma_energy_over_polarisations_eV": 1.1, "polarisation_of_plasmon_and_onset": "along c", "lowest_plasmon_eV": 19.03, "interband_onset_eV": null, "reflectance_percent": {"450 nm": 44, "550 nm": 47, "633 nm": 49, "650 nm": 50}, "permittivity_at_633_nm": {"ε1": 4.4, "ε2": 19}, "interband_ε2": {"0.5 eV": 32, "0.75 eV": 33, "1 eV": 30, "1.25 eV": 28, "1.5 eV": 25, "2 eV": 18, "3 eV": 14, "5 eV": 9.1}, "colour_CIELAB": {"L*": 74, "a*": 1, "b*": 3, "C*": 3}, "sunlight_absorbed_by_an_opaque_piece_percent": 49, "daylight_through_a_10_nm_film_percent": 27, "width_of_hyperbolic_range_eV": 0.0, "absorption_of_a_small_sphere_in_water_um2_per_um3": {"400 to 700 nm": 14, "700 to 1350 nm": 4.5}, "mean_interband_ε2_from_800_to_2500_nm": 30}, "structure": {"cell": {"a": 3.829, "b": 26.478, "c": 6.519}, "sites": [["Zr", "2a", 0, 0, 0], ["Zr", "4d", 0, 0.0888, 0.384], ["Zr", "4e", 0.5, 0.2287, 0.7895], ["Pd", "2b", 0.5, 0, 0.3557], ["Pd", "4d", 0, 0.1393, 0.8316], ["Pd", "4d", 0, 0.1968, 0.459], ["Pd", "4e", 0.5, 0.0586, 0.7331], ["Pd", "4e", 0.5, 0.1581, 0.1754], ["P", "2a", 0, 0, 0.6012], ["P", "4d", 0, 0.214, 0.0758], ["P", "4e", 0.5, 0.0682, 0.0986], ["P", "4e", 0.5, 0.144, 0.5872]], "relaxed_in": "r²SCAN", "starting_structure": "a measured one from the Crystallography Open Database"}, "ground_state": {"method": "r²SCAN", "program": "dft", "energy_above_hull_meV_per_atom": 0, "magnetic_order": "none"}, "notes_on_the_results": {"notes": ["The free electrons' plasma energy is 1.44 eV (1.6 along a, 1.1 along b and 1.6 along c). The plasmon is given for light polarised along c, where the crystal conducts best. That polarisation's ε₁ first rises through zero at 0.23 eV, but with an ε₂ of 59 that is too damped to count as a plasmon. The lowest zero that is sharp, or has little loss, is the plasmon at 19.03 eV.", "For light polarised along c, the ε₂ of the transitions between bands is already over 1 at 0.3 eV, the lowest energy that is looked at, so no onset is given. A clear window, in which it stays under 1 just above the plasmon, is looked for only where the plasmon lies under 5 eV.", "At 633 nm, depending on the polarisation, it reflects 48% along a, 49% along b and 51% along c, a contrast of 3 points.", "The absorption of a small sphere of it in water has no strong, clear peak between 0.5 and 5 eV, but rises to 47 μm² per μm³ by 5 eV. The sphere's plasmon needs ε₁ near −3.5 and a small ε₂.", "From 6.37 eV to 7.50 eV, ε₁ is negative for one polarisation and positive for another, and that is the widest of several such stretches. But to count as hyperbolic it has to be larger in size than ε₂ in both, and no such range is 0.05 eV wide. Within that stretch it comes nearest at 6.45 eV, where ε is −0.37 + 8.3i along a, 0.35 + 8.1i along b and 0.31 + 8.0i along c."]}, "run_times": {"this_property": ["r²SCAN single point with independent-particle optics (21 atoms, 192 k-points, 170 empty bands): 2.7 h on 16 vCPUs (AMD EPYC)."]}}